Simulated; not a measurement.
{"formula": "Tl3TaS4", "space_group": "I-43m", "property": "relaxed structure and ground state", "method": {"name": "r²SCAN+rVV10", "program": "dft", "spin_orbit_shift_from": {"band gap": "r²SCAN+rVV10+SOC", "formation energy": "r²SCAN+rVV10+SOC"}, "in_general": "The crystal is relaxed with density functional theory in a plane-wave PAW code, using r²SCAN+rVV10, with spin. That is r²SCAN, a meta-GGA functional, with the nonlocal rVV10 term for dispersion forces. DFT starts from a learned potential's guess (PET-MAD or PET-OMat) where that lies near the starting structure, and from the starting structure too where the guess goes far. A few collinear magnetic orders are tried wherever a moment survives, and the relaxation keeps the starting symmetry unless such an order lowers it. All this is at 0 K, for perfectly ordered crystals, without zero-point energy, spin–orbit coupling or a Hubbard U."}, "structure": {"cell": {"a": 7.652}, "sites": [["Tl", "6b", 0, 0.5, 0.5], ["Ta", "2a", 0, 0, 0], ["S", "8c", 0.1718, 0.1718, 0.1718]], "relaxed_in": "r²SCAN+rVV10", "starting_structure": "a measured one from the Crystallography Open Database", "before_relaxation": {"space_group": "I-43m", "cell": {"a": 7.67}, "sites": [["Tl", "6b", 0, 0.5, 0.5], ["Ta", "2a", 0, 0, 0], ["S", "8c", 0.18, 0.18, 0.18]]}}, "values": {"volume_Å3_per_atom": 28.01, "density_g_per_cm3": 6.84, "formation_energy_eV_per_atom": -0.79, "cohesive_energy_eV_per_atom": 4.25, "band_gap_eV": 2.81, "least_direct_gap_eV": 2.82, "formation_energy_with_spin_orbit_eV_per_atom": -0.731, "band_gap_with_spin_orbit_eV": 2.25, "magnetic_order": "none"}, "measured": ["Measured at an unlisted temperature: a = 7.670 Å (Crevecoeur, Acta Crystallographica 17, 757, 1964; COD 2310548). The relaxed volume is 0.7% smaller. In the measured cell, the relaxed fractional coordinates put every atom within 0.11 Å of its measured place. One Ta atom's 4 nearest S in the measured crystal lie at a mean of 2.39 Å, and in the relaxed one the same atoms lie at a mean of 2.28 Å. Either the calculation or the measurement may be at fault, since published coordinates are often much less sure than the cell."], "notes_on_the_results": {"notes": ["Relaxed Tl₃TaS₄: space group I-43m, 8 atoms in the primitive cell, 28.01 Å³ per atom, 6.84 g/cm³", "Neighbours: Tl has 4 S at 3.12 Å [TlS₄, with angles of 73 and 130°]. Ta has 4 S at 2.28 Å [TaS₄ tetrahedron]. S has 1 Ta at 2.28 Å and 3 Tl at 3.12 Å. The shortest Tl–Tl distance is 3.83 Å and Tl–Ta 3.83 Å.", "Formation energy: −0.790 eV per atom, from hcp Tl (space group P6_3/mmc), bcc Ta (space group Im-3m) and orthorhombic S₈ (space group Fddd).", "Magnetism: no moments survive from a start with parallel spins.", "Band gap (r²SCAN+rVV10): 2.81 eV, indirect, from N to H. The least direct gap is 2.82 eV, at N.", "Band gap in r²SCAN+rVV10, with spin–orbit coupling: 2.25 eV, against 2.81 eV without it. With it the least direct gap is 2.50 eV.", "In r²SCAN+rVV10 the coupling raises the formation energy by 0.059 eV per atom, to −0.731."]}, "run_times": {"this_calculation": ["r²SCAN+rVV10 single point, 2 runs (8 atoms): 4 s (3×3×3 k-mesh) and 10 s (4×4×4 k-mesh, spin-polarised) on 4 vCPUs (AMD EPYC).", "r²SCAN+rVV10 relaxation, 2 runs (8 atoms): 11 s (4×4×4 k-mesh, 5 steps) and 11 s (6×6×6 k-mesh, 2 steps) on 4 vCPUs (AMD EPYC).", "r²SCAN+rVV10 single point with band energies, 3 runs (8 atoms, 4×4×4 k-mesh): from 6 s (bands at 9 k-points) to 18 s (bands at 32 k-points) on 4 vCPUs, summing to 41 s.", "r²SCAN+rVV10+SOC single point with band energies (8 atoms, 3×3×3 k-mesh, bands at 8 k-points): 10 s on 4 vCPUs (AMD EPYC).", "r²SCAN+rVV10+SOC single point with band energies (8 atoms, 3×3×3 k-mesh, with a search for the band edges over many further k-points): 5 s on 16 vCPUs (AMD EPYC).", "Together these used 7.1 vCPU-minutes."]}}